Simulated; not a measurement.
{"formula": "NbVO4", "space_group": "I4_1md", "property": "electronic permittivity and Born charges", "method": {"name": "HSE06 perturbation theory, with the ions held, on the structure from r²SCAN+U (U = 1 eV on V), in its magnetic order", "program": "dft", "known_error": "In our tests of HSE06 on 15 magnetic insulators, beside four in which it gave no value or didn't finish, the electronic permittivity was typically 6% from the measured one, and no crystal's mean error was much over 10%, except in two compounds of Eu, whose values were 20 and 51% too high."}, "notes": ["The indices and the reflectance, at normal incidence, hold well below the gap and above the vibrations, and the polarisability is by Clausius and Mossotti's relation. A single permittivity is a mean over directions, and the single index and the reflectance follow from the mean electronic permittivity. The principal indices are listed lowest first, and the birefringence is their spread.", "Tensors have x along a and y in the plane of a and b, and a Born tensor is that of the atom at its site's listed position, with a row for each direction of the field. An element's sites are numbered in the structure's order.", "The structure's stability wasn't tested in HSE06.", "The remaining notes are on the crystal's structure and ground state.", "In our tests on oxides, the gap in r²SCAN with a U missed measured ones by 0.5 eV on average, and was about as often too wide as too narrow.", "r²SCAN+U can choose the wrong magnetic order, or give one to a crystal that really has none."], "caution": "Some of these results are doubtful; see the notes after them.", "structure": {"cell": {"a": 6.623, "c": 6.069}, "sites": [["Nb", "4a", 0, 0, 0], ["V", "4a", 0, 0, 0.4876], ["O", "8b", 0, 0.2984, 0.4789], ["O", "8b", 0, 0.3019, 0.99]], "relaxed_in": "r²SCAN+U (U = 1 eV on V)", "starting_structure": "a guess, made by putting other elements into another crystal's structure, and relaxing or resizing it with learned potentials"}, "values": {"electronic_permittivity": 5.62, "refractive_index": 2.37, "principal_refractive_indices": [2.363, 2.363, 2.386], "birefringence": 0.023, "reflectance_below_the_gap": 0.165, "electronic_polarisability_Å3_per_formula_unit": 9.63, "electronic_permittivity_tensor": [[5.58, 0, 0], [0, 5.58, 0], [0, 0, 5.69]], "born_charges_e": [{"site": "Nb", "mean": 7.6, "tensor": [[7.14, 0, 0], [0, 8.16, 0], [0, 0, 7.49]]}, {"site": "V", "mean": 3.8, "tensor": [[2.55, 0, 0], [0, 5.0, 0], [0, 0, 3.87]]}, {"site": "O1", "mean": -2.57, "tensor": [[-1.23, 0, 0], [0, -3.86, 1.13], [0, 0.37, -2.62]]}, {"site": "O2", "mean": -3.13, "tensor": [[-1.31, 0, 0], [0, -5.03, -0.52], [0, -0.17, -3.06]]}]}, "ground_state": {"method": "r²SCAN+U", "program": "dft", "energy_above_hull_meV_per_atom": 5, "magnetic_order": "ferromagnetic"}, "notes_on_the_results": {"notes": ["Where the gap without exact exchange is narrow or closed, as it is here, HSE06's electronic permittivity can be far off.", "The remaining notes are on the crystal's structure and ground state.", "The crystal lies 5 meV per atom above another structure of this formula, one from OQMD in space group C2/m."]}, "run_times": {"this_property": ["HSE06 single point (12 atoms, 4×4×4 k-mesh, spin-polarised): 74 s on 16 vCPUs (AMD EPYC).", "HSE06 DFPT permittivity and Born charges with their ground state (12 atoms, 4×4×4 k-mesh, spin-polarised): 6.0 min on 16 vCPUs (AMD EPYC).", "Together these used 1.9 vCPU-hours."]}}